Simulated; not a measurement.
{"material": "amorphous Al₀.₇Mg₀.₃O₁.₃₅ on 4H-SiC", "family": "amorphous insulators on GaN and silicon carbide", "design": {"channel": "4H-SiC", "host": "Al", "guest": "Mg", "share": 0.3, "nitrogen": 0}, "what": "one periodic stack of amorphous Al₀.₇Mg₀.₃O₁.₃₅ and 4H-SiC(0001), with two interfaces", "formula": "Al34Mg15C120H24O78Si120", "method": "Quenched from the melt with the learned potential PET-MAD, and partly relaxed in r²SCAN with the channel's inner planes held. The barriers use this stack's line-up, HSE06 edges for the channel, and dielectric-dependent PBE0 edges for the vibrating glass. The channel is two mirrored halves, whose backs are capped with hydrogen and face each other across a gap.", "check_against_measurements": {"summary": "Barriers for holes were compared with 18 photoemission values from three groups, mostly of simple oxides on GaN. A change of insulator within one group's values was 0.63 eV off, against 1.03 eV for predicting no change, but among the metal oxides alone it was hardly better than predicting no change. Barriers for electrons failed the same check (1.6 eV off, no better than no change), and oxynitrides, the interface's own dipole and the other properties are unchecked.", "properties": {"barrier for holes": {"bar": "missed, with an error in a change of 0.63 eV, where 0.5 was allowed and predicting no change gives 1.03", "least_change_taken_as_resolved": "0.65 eV"}}, "failed": {"barrier for electrons": "an error in a change of 1.63 eV, against a bar of 0.50 and 1.60 for predicting no change"}}, "caveats": ["The hybrid's gaps of these glasses can miss those of real films by about 2 eV either way. Silica's is 9.9 eV against a measured 8.9 (Afanas'ev and Stesmans, 2000), and MgO's barriers on GaN are 2.3 eV for holes and 0.1 for electrons, against a measured 1.2 and 2.8 (Supardan and colleagues, 2019)."], "caution": "Some of these results are doubtful; see the notes after them.", "against_photoemission": "This very pair wasn't compared. In the check's Al₂O₃ on 4H-SiC, the insulator's conduction edge over the channel's valence edge is 0.82 eV below one group's measured value, and the barrier for holes is 0.71 eV above one group's measured value. This design may miss by another amount.", "quench_ps": 13.8, "barriers_ev": {"electrons": 0.145, "holes": 3.674}, "r2scan_gap_at_one_k_point_ev": 3.025, "largest_force_left_ev_angstrom": 0.098, "structure_from_learned_potential": {"lattice_angstrom": [[9.228, 5.328, 0.0], [-9.228, 5.328, 0.0], [0.0, 0.0, 44.713]], "sites_fractional": [["Si", 0.0001, 0.5035, 0.6129], ["Si", 0.1669, 0.833, 0.6127], ["Si", 0.9998, 0.9984, 0.6149], ["Si", 0.1697, 0.3333, 0.6126], ["Si", 0.3358, 0.6702, 0.6118], ["Si", 0.3328, 0.1688, 0.613], ["Si", 0.502, 0.5001, 0.6127], ["Si", 0.6671, 0.8332, 0.6135], ["Si", 0.4991, 0.9975, 0.6128], ["Si", 0.6674, 0.3348, 0.6125], ["Si", 0.8328, 0.6658, 0.6139], ["Si", 0.835, 0.1654, 0.6136], ["C", 0.1679, 0.6681, 0.5984], ["C", 0.333, 0.0014, 0.5993], ["C", 0.1653, 0.165, 0.5991], ["C", 0.3361, 0.5018, 0.5989], ["C", 0.502, 0.8344, 0.5983], ["C", 0.4997, 0.3334, 0.5987], ["C", 0.6677, 0.6657, 0.5993], ["C", 0.8348, 0.999, 0.5994], ["C", 0.6669, 0.1666, 0.5997], ["C", 0.8332, 0.5011, 0.5989], ["C", 0.9991, 0.8317, 0.5998], ["C", 0.002, 0.3355, 0.5998], ["Si", 0.1668, 0.6669, 0.5564], ["Si", 0.333, 0.0003, 0.5567], ["Si", 0.1657, 0.1658, 0.5568], ["Si", 0.334, 0.5004, 0.5565], ["Si", 0.5007, 0.8337, 0.5564], ["Si", 0.4997, 0.3334, 0.5564], ["Si", 0.6672, 0.6665, 0.5568], ["Si", 0.8337, 0.9998, 0.5571], ["Si", 0.6667, 0.1665, 0.557], ["Si", 0.8333, 0.5005, 0.5566], ["Si", 0.9995, 0.8329, 0.557], ["Si", 0.0003, 0.3336, 0.557], ["C", 0.1667, 0.5, 0.5426], ["C", 0.3333, 0.8333, 0.5426], ["C", 0.1667, 1.0, 0.5426], ["C", 0.3333, 0.3333, 0.5426], ["C", 0.5, 0.6667, 0.5426], ["C", 0.5, 0.1667, 0.5426], ["C", 0.6667, 0.5, 0.5426], ["C", 0.8333, 0.8333, 0.5426], ["C", 0.6667, 1.0, 0.5426], ["C", 0.8333, 0.3333, 0.5426], ["C", 0.0, 0.6667, 0.5426], ["C", 0.0, 0.1667, 0.5426], ["Si", 0.1667, 0.5, 0.5003], ["Si", 0.3333, 0.8333, 0.5003], ["Si", 0.1667, 1.0, 0.5003], ["Si", 0.3333, 0.3333, 0.5003], ["Si", 0.5, 0.6667, 0.5003], ["Si", 0.5, 0.1667, 0.5003], ["Si", 0.6667, 0.5, 0.5003], ["Si", 0.8333, 0.8333, 0.5003], ["Si", 0.6667, 1.0, 0.5003], ["Si", 0.8333, 0.3333, 0.5003], ["Si", 0.0, 0.6667, 0.5003], ["Si", 0.0, 0.1667, 0.5003], ["C", 0.1667, 0.6667, 0.4862], ["C", 0.3333, 0.0, 0.4862], ["C", 0.1667, 0.1667, 0.4862], ["C", 0.3333, 0.5, 0.4862], ["C", 0.5, 0.8333, 0.4862], ["C", 0.5, 0.3333, 0.4862], ["C", 0.6667, 0.6667, 0.4862], ["C", 0.8333, 0.0, 0.4862], ["C", 0.6667, 0.1667, 0.4862], ["C", 0.8333, 0.5, 0.4862], ["C", 0.0, 0.8333, 0.4862], ["C", 0.0, 0.3333, 0.4862], ["Si", 0.1667, 0.6667, 0.4439], ["Si", 0.3333, 0.0, 0.4439], ["Si", 0.1667, 0.1667, 0.4439], ["Si", 0.3333, 0.5, 0.4439], ["Si", 0.5, 0.8333, 0.4439], ["Si", 0.5, 0.3333, 0.4439], ["Si", 0.6667, 0.6667, 0.4439], ["Si", 0.8333, 0.0, 0.4439], ["Si", 0.6667, 0.1667, 0.4439], ["Si", 0.8333, 0.5, 0.4439], ["Si", 0.0, 0.8333, 0.4439], ["Si", 0.0, 0.3333, 0.4439], ["C", 1.0, 0.5, 0.43], ["C", 0.1667, 0.8333, 0.43], ["C", 0.0, 0.0, 0.43], ["C", 0.1667, 0.3333, 0.43], ["C", 0.3333, 0.6667, 0.43], ["C", 0.3333, 0.1667, 0.43], ["C", 0.5, 0.5, 0.43], ["C", 0.6667, 0.8333, 0.43], ["C", 0.5, 1.0, 0.43], ["C", 0.6667, 0.3333, 0.43], ["C", 0.8333, 0.6667, 0.43], ["C", 0.8333, 0.1667, 0.43], ["Si", 1.0, 0.5, 0.3876], ["Si", 0.1667, 0.8333, 0.3876], ["Si", 0.0, 0.0, 0.3876], ["Si", 0.1667, 0.3333, 0.3876], ["Si", 0.3333, 0.6667, 0.3876], ["Si", 0.3333, 0.1667, 0.3876], ["Si", 0.5, 0.5, 0.3876], ["Si", 0.6667, 0.8333, 0.3876], ["Si", 0.5, 1.0, 0.3876], ["Si", 0.6667, 0.3333, 0.3876], ["Si", 0.8333, 0.6667, 0.3876], ["Si", 0.8333, 0.1667, 0.3876], ["C", 0.1667, 0.6667, 0.3735], ["C", 0.3333, 0.0, 0.3735], ["C", 0.1667, 0.1667, 0.3735], ["C", 0.3333, 0.5, 0.3735], ["C", 0.5, 0.8333, 0.3735], ["C", 0.5, 0.3333, 0.3735], ["C", 0.6667, 0.6667, 0.3735], ["C", 0.8333, 0.0, 0.3735], ["C", 0.6667, 0.1667, 0.3735], ["C", 0.8333, 0.5, 0.3735], ["C", 0.0, 0.8333, 0.3735], ["C", 0.0, 0.3333, 0.3735], ["H", 0.1667, 0.6667, 0.3496], ["H", 0.3333, 0.0, 0.3496], ["H", 0.1667, 0.1667, 0.3496], ["H", 0.3333, 0.5, 0.3496], ["H", 0.5, 0.8333, 0.3496], ["H", 0.5, 0.3333, 0.3496], ["H", 0.6667, 0.6667, 0.3496], ["H", 0.8333, 0.0, 0.3496], ["H", 0.6667, 0.1667, 0.3496], ["H", 0.8333, 0.5, 0.3496], ["H", 0.0, 0.8333, 0.3496], ["H", 0.0, 0.3333, 0.3496], ["Si", 0.0003, 0.504, 0.9991], ["Si", 0.1688, 0.844, 0.9994], ["Si", 0.9953, 0.0009, 0.999], ["Si", 0.1648, 0.3405, 0.9972], ["Si", 0.3338, 0.6735, 0.9979], ["Si", 0.3348, 0.1718, 0.0013], ["Si", 0.5001, 0.501, 0.0018], ["Si", 0.6632, 0.8307, 0.0021], ["Si", 0.5014, 0.005, 0.0001], ["Si", 0.6672, 0.3342, 0.9992], ["Si", 0.8316, 0.6677, 0.0], ["Si", 0.8323, 0.1655, 0.0017], ["C", 0.1674, 0.6732, 0.0127], ["C", 0.3347, 0.0048, 0.0147], ["C", 0.1641, 0.1702, 0.0119], ["C", 0.3328, 0.5044, 0.0128], ["C", 0.4991, 0.8365, 0.0138], ["C", 0.5016, 0.3357, 0.0148], ["C", 0.6661, 0.6665, 0.0152], ["C", 0.8316, 0.9986, 0.0151], ["C", 0.6675, 0.1699, 0.0143], ["C", 0.8325, 0.5017, 0.0133], ["C", 0.9985, 0.8357, 0.0133], ["C", 0.9994, 0.3359, 0.0138], ["Si", 0.1669, 0.668, 0.0555], ["Si", 0.3335, 0.0006, 0.0565], ["Si", 0.1657, 0.1675, 0.0555], ["Si", 0.3325, 0.5008, 0.0556], ["Si", 0.4993, 0.8337, 0.0562], ["Si", 0.5006, 0.3335, 0.0567], ["Si", 0.6667, 0.6664, 0.057], ["Si", 0.8336, 0.9998, 0.0568], ["Si", 0.6667, 0.1675, 0.0564], ["Si", 0.8333, 0.5002, 0.0559], ["Si", 0.9999, 0.8339, 0.056], ["Si", 0.0004, 0.3341, 0.056], ["C", 0.1667, 0.5, 0.0703], ["C", 0.3333, 0.8333, 0.0703], ["C", 0.1667, 1.0, 0.0703], ["C", 0.3333, 0.3333, 0.0703], ["C", 0.5, 0.6667, 0.0703], ["C", 0.5, 0.1667, 0.0703], ["C", 0.6667, 0.5, 0.0703], ["C", 0.8333, 0.8333, 0.0703], ["C", 0.6667, 1.0, 0.0703], ["C", 0.8333, 0.3333, 0.0703], ["C", 0.0, 0.6667, 0.0703], ["C", 0.0, 0.1667, 0.0703], ["Si", 0.1667, 0.5, 0.1126], ["Si", 0.3333, 0.8333, 0.1126], ["Si", 0.1667, 1.0, 0.1126], ["Si", 0.3333, 0.3333, 0.1126], ["Si", 0.5, 0.6667, 0.1126], ["Si", 0.5, 0.1667, 0.1126], ["Si", 0.6667, 0.5, 0.1126], ["Si", 0.8333, 0.8333, 0.1126], ["Si", 0.6667, 1.0, 0.1126], ["Si", 0.8333, 0.3333, 0.1126], ["Si", 0.0, 0.6667, 0.1126], ["Si", 0.0, 0.1667, 0.1126], ["C", 0.1667, 0.6667, 0.1267], ["C", 0.3333, 0.0, 0.1267], ["C", 0.1667, 0.1667, 0.1267], ["C", 0.3333, 0.5, 0.1267], ["C", 0.5, 0.8333, 0.1267], ["C", 0.5, 0.3333, 0.1267], ["C", 0.6667, 0.6667, 0.1267], ["C", 0.8333, 0.0, 0.1267], ["C", 0.6667, 0.1667, 0.1267], ["C", 0.8333, 0.5, 0.1267], ["C", 0.0, 0.8333, 0.1267], ["C", 0.0, 0.3333, 0.1267], ["Si", 0.1667, 0.6667, 0.1689], ["Si", 0.3333, 0.0, 0.1689], ["Si", 0.1667, 0.1667, 0.1689], ["Si", 0.3333, 0.5, 0.1689], ["Si", 0.5, 0.8333, 0.1689], ["Si", 0.5, 0.3333, 0.1689], ["Si", 0.6667, 0.6667, 0.1689], ["Si", 0.8333, 0.0, 0.1689], ["Si", 0.6667, 0.1667, 0.1689], ["Si", 0.8333, 0.5, 0.1689], ["Si", 0.0, 0.8333, 0.1689], ["Si", 0.0, 0.3333, 0.1689], ["C", 1.0, 0.5, 0.1829], ["C", 0.1667, 0.8333, 0.1829], ["C", 0.0, 0.0, 0.1829], ["C", 0.1667, 0.3333, 0.1829], ["C", 0.3333, 0.6667, 0.1829], ["C", 0.3333, 0.1667, 0.1829], ["C", 0.5, 0.5, 0.1829], ["C", 0.6667, 0.8333, 0.1829], ["C", 0.5, 1.0, 0.1829], ["C", 0.6667, 0.3333, 0.1829], ["C", 0.8333, 0.6667, 0.1829], ["C", 0.8333, 0.1667, 0.1829], ["Si", 1.0, 0.5, 0.2252], ["Si", 0.1667, 0.8333, 0.2252], ["Si", 0.0, 0.0, 0.2252], ["Si", 0.1667, 0.3333, 0.2252], ["Si", 0.3333, 0.6667, 0.2252], ["Si", 0.3333, 0.1667, 0.2252], ["Si", 0.5, 0.5, 0.2252], ["Si", 0.6667, 0.8333, 0.2252], ["Si", 0.5, 1.0, 0.2252], ["Si", 0.6667, 0.3333, 0.2252], ["Si", 0.8333, 0.6667, 0.2252], ["Si", 0.8333, 0.1667, 0.2252], ["C", 0.1667, 0.6667, 0.2394], ["C", 0.3333, 0.0, 0.2394], ["C", 0.1667, 0.1667, 0.2394], ["C", 0.3333, 0.5, 0.2394], ["C", 0.5, 0.8333, 0.2394], ["C", 0.5, 0.3333, 0.2394], ["C", 0.6667, 0.6667, 0.2394], ["C", 0.8333, 0.0, 0.2394], ["C", 0.6667, 0.1667, 0.2394], ["C", 0.8333, 0.5, 0.2394], ["C", 0.0, 0.8333, 0.2394], ["C", 0.0, 0.3333, 0.2394], ["H", 0.1667, 0.6667, 0.2633], ["H", 0.3333, 0.0, 0.2633], ["H", 0.1667, 0.1667, 0.2633], ["H", 0.3333, 0.5, 0.2633], ["H", 0.5, 0.8333, 0.2633], ["H", 0.5, 0.3333, 0.2633], ["H", 0.6667, 0.6667, 0.2633], ["H", 0.8333, 0.0, 0.2633], ["H", 0.6667, 0.1667, 0.2633], ["H", 0.8333, 0.5, 0.2633], ["H", 0.0, 0.8333, 0.2633], ["H", 0.0, 0.3333, 0.2633], ["O", 0.8455, 0.5204, 0.6955], ["O", 0.2927, 0.0762, 0.748], ["O", 0.0165, 0.6532, 0.8025], ["O", 0.4981, 0.353, 0.7572], ["O", 0.4492, 0.1767, 0.9176], ["Al", 0.6804, 0.4857, 0.6745], ["O", 0.9208, 0.0244, 0.8111], ["O", 0.8387, 0.1619, 0.6493], ["O", 0.8735, 0.3972, 0.7494], ["O", 0.1901, 0.5853, 0.9101], ["O", 0.9533, 0.3286, 0.9138], ["Al", 0.3367, 0.2212, 0.8424], ["O", 0.3322, 0.1808, 0.6502], ["O", 0.2312, 0.0613, 0.8625], ["Al", 0.2456, 0.9182, 0.8819], ["O", 0.8046, 0.9867, 0.7042], ["Mg", 0.4468, 0.9544, 0.7314], ["Al", 0.9104, 0.4746, 0.816], ["Al", 0.7464, 0.7312, 0.842], ["O", 0.1607, 0.3588, 0.9611], ["Al", 0.3945, 0.0971, 0.7814], ["O", 0.5157, 0.3405, 0.6951], ["O", 0.74, 0.8878, 0.8578], ["O", 0.0566, 0.8454, 0.8985], ["O", 0.7024, 0.2547, 0.8894], ["O", 0.6579, 0.3254, 0.9619], ["O", 0.7441, 0.0305, 0.9142], ["O", 0.1695, 0.8311, 0.6502], ["Al", 0.6702, 0.8637, 0.896], ["Mg", 0.8281, 0.8427, 0.6765], ["O", 0.4118, 0.4978, 0.8032], ["O", 0.4434, 0.0113, 0.8636], ["Mg", 0.1777, 0.0065, 0.6755], ["Al", 0.6368, 0.8425, 0.7179], ["O", 0.1868, 0.2436, 0.8309], ["Mg", 0.4937, 0.6613, 0.674], ["Al", 0.3394, 0.3417, 0.6719], ["O", 0.4884, 0.7546, 0.902], ["O", 0.3091, 0.4833, 0.6971], ["Al", 0.9351, 0.7628, 0.798], ["O", 0.006, 0.5223, 0.6492], ["O", 0.5027, 0.4935, 0.651], ["O", 0.9955, 0.3141, 0.7014], ["Al", 0.6708, 0.047, 0.7746], ["Mg", 0.7396, 0.208, 0.934], ["O", 0.5188, 0.4981, 0.9649], ["O", 0.7448, 0.6861, 0.8035], ["O", 0.5927, 0.8936, 0.7523], ["O", 0.1776, 0.8842, 0.9631], ["Mg", 0.2964, 0.316, 0.784], ["Al", 0.5229, 0.1808, 0.8824], ["Al", 0.3541, 0.0223, 0.9448], ["Al", 0.4592, 0.933, 0.83], ["Al", 0.8754, 0.3056, 0.8796], ["O", 0.9176, 0.2045, 0.8532], ["Al", 0.6034, 0.4996, 0.8778], ["O", 0.3353, 0.6836, 0.9615], ["O", 0.8204, 0.1386, 0.9656], ["O", 0.6618, 0.3434, 0.649], ["Al", 0.3954, 0.2468, 0.7259], ["O", 0.1575, 0.4753, 0.7468], ["O", 0.9587, 0.8252, 0.8374], ["Al", 0.0853, 0.3311, 0.8338], ["O", 0.343, 0.9478, 0.8043], ["O", 0.3379, 0.6779, 0.6488], ["O", 0.1925, 0.3439, 0.6491], ["Al", 0.3522, 0.744, 0.9244], ["O", 0.9688, 0.9881, 0.9617], ["O", 0.4836, 0.9852, 0.6492], ["O", 0.6655, 0.8172, 0.9652], ["O", 0.3552, 0.1827, 0.9645], ["Al", 0.1405, 0.885, 0.7382], ["Al", 0.17, 0.3437, 0.7215], ["Al", 0.9944, 0.3382, 0.7646], ["O", 0.2396, 0.224, 0.7045], ["O", 0.0018, 0.5041, 0.963], ["Al", 0.148, 0.582, 0.8721], ["O", 0.8522, 0.1499, 0.7662], ["Mg", 0.5873, 0.4821, 0.7969], ["O", 0.0156, 0.8797, 0.7673], ["O", 0.6622, 0.8188, 0.6494], ["O", 0.96, 0.4717, 0.8573], ["Al", 0.4032, 0.5937, 0.8333], ["O", 0.787, 0.6124, 0.8666], ["O", 0.4969, 0.3195, 0.8639], ["O", 0.4592, 0.8073, 0.7021], ["O", 0.3217, 0.8918, 0.9155], ["O", 0.3944, 0.2224, 0.8063], ["O", 0.7688, 0.7992, 0.9175], ["Mg", 0.2686, 0.6529, 0.7259], ["Mg", 0.1575, 0.4948, 0.6697], ["Mg", 0.0563, 0.0323, 0.8416], ["O", 0.5545, 0.6058, 0.8543], ["Al", 0.7983, 0.039, 0.8334], ["O", 0.5583, 0.121, 0.7643], ["Al", 0.6652, 0.6524, 0.9432], ["O", 0.1715, 0.6718, 0.6917], ["O", 0.2464, 0.8024, 0.7497], ["Al", 0.0137, 0.6737, 0.6772], ["Mg", 0.9903, 0.8337, 0.9394], ["O", 0.0451, 0.8368, 0.7029], ["O", 0.1566, 0.745, 0.8618], ["Mg", 0.6813, 0.3352, 0.7636], ["O", 0.6443, 0.0255, 0.8153], ["Al", 0.3381, 0.8361, 0.6732], ["Al", 0.8342, 0.1454, 0.6872], ["Mg", 0.9664, 0.0457, 0.7683], ["Al", 0.5109, 0.336, 0.9434], ["O", 0.5947, 0.4904, 0.9165], ["Al", 0.8619, 0.3769, 0.7108], ["O", 0.0037, 0.9863, 0.6514], ["O", 0.3581, 0.9972, 0.6963], ["Mg", 0.5341, 0.1646, 0.6745], ["O", 0.6539, 0.6995, 0.7026], ["O", 0.733, 0.4099, 0.8045], ["O", 0.3907, 0.7471, 0.8243], ["O", 0.2233, 0.4942, 0.8513], ["O", 0.7128, 0.2051, 0.7003], ["O", 0.0127, 0.3871, 0.8041], ["Al", 0.8076, 0.9808, 0.9462], ["O", 0.8291, 0.6591, 0.6523], ["Al", 0.9781, 0.7288, 0.8684], ["Al", 0.0888, 0.4448, 0.9385], ["Mg", 0.2277, 0.7438, 0.7928], ["O", 0.1259, 0.2394, 0.7576], ["O", 0.8242, 0.673, 0.9629], ["O", 0.4957, 0.013, 0.9636]]}, "structure_after_r2scan": {"lattice_angstrom": [[9.228, 5.328, 0.0], [-9.228, 5.328, 0.0], [0.0, 0.0, 44.713]], "sites_fractional": [["Si", 0.0004, 0.5022, 0.613], ["Si", 0.1673, 0.8318, 0.6126], ["Si", 0.0002, 0.9975, 0.6148], ["Si", 0.1701, 0.332, 0.6127], ["Si", 0.3361, 0.6693, 0.6116], ["Si", 0.3333, 0.1678, 0.6129], ["Si", 0.5021, 0.4989, 0.6125], ["Si", 0.6672, 0.8322, 0.6133], ["Si", 0.4994, 0.9964, 0.6127], ["Si", 0.6679, 0.3338, 0.6124], ["Si", 0.833, 0.6645, 0.6137], ["Si", 0.8352, 0.1644, 0.6137], ["C", 0.1682, 0.6671, 0.5983], ["C", 0.3332, 0.0004, 0.5993], ["C", 0.1657, 0.1642, 0.5992], ["C", 0.336, 0.501, 0.5989], ["C", 0.5021, 0.8334, 0.5982], ["C", 0.5001, 0.3325, 0.5987], ["C", 0.6679, 0.6649, 0.5992], ["C", 0.835, 0.9984, 0.5995], ["C", 0.6673, 0.1657, 0.5998], ["C", 0.8337, 0.5001, 0.5989], ["C", 0.9996, 0.8308, 0.5998], ["C", 0.0022, 0.3343, 0.6], ["Si", 0.1668, 0.6668, 0.5564], ["Si", 0.333, 0.0001, 0.5568], ["Si", 0.1659, 0.1657, 0.5569], ["Si", 0.3341, 0.5003, 0.5566], ["Si", 0.5006, 0.8335, 0.5564], ["Si", 0.4997, 0.3331, 0.5565], ["Si", 0.667, 0.6661, 0.5568], ["Si", 0.8338, 0.9996, 0.5572], ["Si", 0.6667, 0.1662, 0.557], ["Si", 0.8334, 0.5003, 0.5567], ["Si", 0.9995, 0.8326, 0.5571], ["Si", 0.0004, 0.3335, 0.5571], ["C", 0.1667, 0.5, 0.5426], ["C", 0.3333, 0.8333, 0.5426], ["C", 0.1667, 1.0, 0.5426], ["C", 0.3333, 0.3333, 0.5426], ["C", 0.5, 0.6667, 0.5426], ["C", 0.5, 0.1667, 0.5426], ["C", 0.6667, 0.5, 0.5426], ["C", 0.8333, 0.8333, 0.5426], ["C", 0.6667, 1.0, 0.5426], ["C", 0.8333, 0.3333, 0.5426], ["C", 0.0, 0.6667, 0.5426], ["C", 0.0, 0.1667, 0.5426], ["Si", 0.1667, 0.5, 0.5003], ["Si", 0.3333, 0.8333, 0.5003], ["Si", 0.1667, 1.0, 0.5003], ["Si", 0.3333, 0.3333, 0.5003], ["Si", 0.5, 0.6667, 0.5003], ["Si", 0.5, 0.1667, 0.5003], ["Si", 0.6667, 0.5, 0.5003], ["Si", 0.8333, 0.8333, 0.5003], ["Si", 0.6667, 1.0, 0.5003], ["Si", 0.8333, 0.3333, 0.5003], ["Si", 0.0, 0.6667, 0.5003], ["Si", 0.0, 0.1667, 0.5003], ["C", 0.1667, 0.6667, 0.4862], ["C", 0.3333, 0.0, 0.4862], ["C", 0.1667, 0.1667, 0.4862], ["C", 0.3333, 0.5, 0.4862], ["C", 0.5, 0.8333, 0.4862], ["C", 0.5, 0.3333, 0.4862], ["C", 0.6667, 0.6667, 0.4862], ["C", 0.8333, 0.0, 0.4862], ["C", 0.6667, 0.1667, 0.4862], ["C", 0.8333, 0.5, 0.4862], ["C", 0.0, 0.8333, 0.4862], ["C", 0.0, 0.3333, 0.4862], ["Si", 0.1667, 0.6667, 0.4439], ["Si", 0.3333, 0.0, 0.4439], ["Si", 0.1667, 0.1667, 0.4439], ["Si", 0.3333, 0.5, 0.4439], ["Si", 0.5, 0.8333, 0.4439], ["Si", 0.5, 0.3333, 0.4439], ["Si", 0.6667, 0.6667, 0.4439], ["Si", 0.8333, 0.0, 0.4439], ["Si", 0.6667, 0.1667, 0.4439], ["Si", 0.8333, 0.5, 0.4439], ["Si", 0.0, 0.8333, 0.4439], ["Si", 0.0, 0.3333, 0.4439], ["C", 1.0, 0.5, 0.43], ["C", 0.1667, 0.8333, 0.43], ["C", 0.0, 0.0, 0.43], ["C", 0.1667, 0.3333, 0.43], ["C", 0.3333, 0.6667, 0.43], ["C", 0.3333, 0.1667, 0.43], ["C", 0.5, 0.5, 0.43], ["C", 0.6667, 0.8333, 0.43], ["C", 0.5, 1.0, 0.43], ["C", 0.6667, 0.3333, 0.43], ["C", 0.8333, 0.6667, 0.43], ["C", 0.8333, 0.1667, 0.43], ["Si", 1.0, 0.5, 0.3876], ["Si", 0.1667, 0.8333, 0.3876], ["Si", 0.0, 0.0, 0.3876], ["Si", 0.1667, 0.3333, 0.3876], ["Si", 0.3333, 0.6667, 0.3876], ["Si", 0.3333, 0.1667, 0.3876], ["Si", 0.5, 0.5, 0.3876], ["Si", 0.6667, 0.8333, 0.3876], ["Si", 0.5, 1.0, 0.3876], ["Si", 0.6667, 0.3333, 0.3876], ["Si", 0.8333, 0.6667, 0.3876], ["Si", 0.8333, 0.1667, 0.3876], ["C", 0.1667, 0.6667, 0.3735], ["C", 0.3333, 0.0, 0.3735], ["C", 0.1667, 0.1667, 0.3735], ["C", 0.3333, 0.5, 0.3735], ["C", 0.5, 0.8333, 0.3735], ["C", 0.5, 0.3333, 0.3735], ["C", 0.6667, 0.6667, 0.3735], ["C", 0.8333, 0.0, 0.3735], ["C", 0.6667, 0.1667, 0.3735], ["C", 0.8333, 0.5, 0.3735], ["C", 0.0, 0.8333, 0.3735], ["C", 0.0, 0.3333, 0.3735], ["H", 0.1667, 0.6667, 0.3496], ["H", 0.3333, 0.0, 0.3496], ["H", 0.1667, 0.1667, 0.3496], ["H", 0.3333, 0.5, 0.3496], ["H", 0.5, 0.8333, 0.3496], ["H", 0.5, 0.3333, 0.3496], ["H", 0.6667, 0.6667, 0.3496], ["H", 0.8333, 0.0, 0.3496], ["H", 0.6667, 0.1667, 0.3496], ["H", 0.8333, 0.5, 0.3496], ["H", 0.0, 0.8333, 0.3496], ["H", 0.0, 0.3333, 0.3496], ["Si", 0.999, 0.5013, 0.999], ["Si", 0.1676, 0.8411, 0.9995], ["Si", 0.9946, 0.9987, 0.9989], ["Si", 0.1639, 0.338, 0.9973], ["Si", 0.3331, 0.6711, 0.9979], ["Si", 0.3336, 0.1694, 0.0012], ["Si", 0.499, 0.4986, 0.0017], ["Si", 0.6623, 0.8284, 0.002], ["Si", 0.5003, 0.0023, 0.0001], ["Si", 0.6664, 0.3318, 0.9993], ["Si", 0.8308, 0.6649, 0.0001], ["Si", 0.8311, 0.1632, 0.0015], ["C", 0.1664, 0.6707, 0.0126], ["C", 0.3338, 0.0027, 0.0147], ["C", 0.1636, 0.1682, 0.0118], ["C", 0.3321, 0.5022, 0.0127], ["C", 0.4985, 0.8344, 0.0138], ["C", 0.5005, 0.3334, 0.0147], ["C", 0.6651, 0.6644, 0.0151], ["C", 0.8309, 0.9969, 0.0149], ["C", 0.6666, 0.1676, 0.0142], ["C", 0.8319, 0.4995, 0.0132], ["C", 0.9977, 0.8337, 0.0133], ["C", 0.9983, 0.3336, 0.0137], ["Si", 0.1668, 0.6676, 0.0555], ["Si", 0.3334, 0.0001, 0.0565], ["Si", 0.1655, 0.1669, 0.0555], ["Si", 0.3326, 0.5004, 0.0556], ["Si", 0.4992, 0.8333, 0.0562], ["Si", 0.5004, 0.3331, 0.0566], ["Si", 0.6665, 0.6661, 0.0568], ["Si", 0.8331, 0.9992, 0.0567], ["Si", 0.6665, 0.167, 0.0563], ["Si", 0.833, 0.4995, 0.0559], ["Si", 0.9995, 0.8333, 0.0559], ["Si", 1.0, 0.3335, 0.0559], ["C", 0.1667, 0.5, 0.0703], ["C", 0.3333, 0.8333, 0.0703], ["C", 0.1667, 1.0, 0.0703], ["C", 0.3333, 0.3333, 0.0703], ["C", 0.5, 0.6667, 0.0703], ["C", 0.5, 0.1667, 0.0703], ["C", 0.6667, 0.5, 0.0703], ["C", 0.8333, 0.8333, 0.0703], ["C", 0.6667, 1.0, 0.0703], ["C", 0.8333, 0.3333, 0.0703], ["C", 0.0, 0.6667, 0.0703], ["C", 0.0, 0.1667, 0.0703], ["Si", 0.1667, 0.5, 0.1126], ["Si", 0.3333, 0.8333, 0.1126], ["Si", 0.1667, 1.0, 0.1126], ["Si", 0.3333, 0.3333, 0.1126], ["Si", 0.5, 0.6667, 0.1126], ["Si", 0.5, 0.1667, 0.1126], ["Si", 0.6667, 0.5, 0.1126], ["Si", 0.8333, 0.8333, 0.1126], ["Si", 0.6667, 1.0, 0.1126], ["Si", 0.8333, 0.3333, 0.1126], ["Si", 0.0, 0.6667, 0.1126], ["Si", 0.0, 0.1667, 0.1126], ["C", 0.1667, 0.6667, 0.1267], ["C", 0.3333, 0.0, 0.1267], ["C", 0.1667, 0.1667, 0.1267], ["C", 0.3333, 0.5, 0.1267], ["C", 0.5, 0.8333, 0.1267], ["C", 0.5, 0.3333, 0.1267], ["C", 0.6667, 0.6667, 0.1267], ["C", 0.8333, 0.0, 0.1267], ["C", 0.6667, 0.1667, 0.1267], ["C", 0.8333, 0.5, 0.1267], ["C", 0.0, 0.8333, 0.1267], ["C", 0.0, 0.3333, 0.1267], ["Si", 0.1667, 0.6667, 0.1689], ["Si", 0.3333, 0.0, 0.1689], ["Si", 0.1667, 0.1667, 0.1689], ["Si", 0.3333, 0.5, 0.1689], ["Si", 0.5, 0.8333, 0.1689], ["Si", 0.5, 0.3333, 0.1689], ["Si", 0.6667, 0.6667, 0.1689], ["Si", 0.8333, 0.0, 0.1689], ["Si", 0.6667, 0.1667, 0.1689], ["Si", 0.8333, 0.5, 0.1689], ["Si", 0.0, 0.8333, 0.1689], ["Si", 0.0, 0.3333, 0.1689], ["C", 1.0, 0.5, 0.1829], ["C", 0.1667, 0.8333, 0.1829], ["C", 0.0, 0.0, 0.1829], ["C", 0.1667, 0.3333, 0.1829], ["C", 0.3333, 0.6667, 0.1829], ["C", 0.3333, 0.1667, 0.1829], ["C", 0.5, 0.5, 0.1829], ["C", 0.6667, 0.8333, 0.1829], ["C", 0.5, 1.0, 0.1829], ["C", 0.6667, 0.3333, 0.1829], ["C", 0.8333, 0.6667, 0.1829], ["C", 0.8333, 0.1667, 0.1829], ["Si", 1.0, 0.5, 0.2252], ["Si", 0.1667, 0.8333, 0.2252], ["Si", 0.0, 0.0, 0.2252], ["Si", 0.1667, 0.3333, 0.2252], ["Si", 0.3333, 0.6667, 0.2252], ["Si", 0.3333, 0.1667, 0.2252], ["Si", 0.5, 0.5, 0.2252], ["Si", 0.6667, 0.8333, 0.2252], ["Si", 0.5, 1.0, 0.2252], ["Si", 0.6667, 0.3333, 0.2252], ["Si", 0.8333, 0.6667, 0.2252], ["Si", 0.8333, 0.1667, 0.2252], ["C", 0.1667, 0.6667, 0.2394], ["C", 0.3333, 0.0, 0.2394], ["C", 0.1667, 0.1667, 0.2394], ["C", 0.3333, 0.5, 0.2394], ["C", 0.5, 0.8333, 0.2394], ["C", 0.5, 0.3333, 0.2394], ["C", 0.6667, 0.6667, 0.2394], ["C", 0.8333, 0.0, 0.2394], ["C", 0.6667, 0.1667, 0.2394], ["C", 0.8333, 0.5, 0.2394], ["C", 0.0, 0.8333, 0.2394], ["C", 0.0, 0.3333, 0.2394], ["H", 0.1667, 0.6667, 0.2633], ["H", 0.3333, 0.0, 0.2633], ["H", 0.1667, 0.1667, 0.2633], ["H", 0.3333, 0.5, 0.2633], ["H", 0.5, 0.8333, 0.2633], ["H", 0.5, 0.3333, 0.2633], ["H", 0.6667, 0.6667, 0.2633], ["H", 0.8333, 0.0, 0.2633], ["H", 0.6667, 0.1667, 0.2633], ["H", 0.8333, 0.5, 0.2633], ["H", 0.0, 0.8333, 0.2633], ["H", 0.0, 0.3333, 0.2633], ["O", 0.8474, 0.5179, 0.6957], ["O", 0.2928, 0.0711, 0.7481], ["O", 0.0155, 0.6419, 0.8019], ["O", 0.5077, 0.3443, 0.7566], ["O", 0.448, 0.1693, 0.9176], ["Al", 0.683, 0.4838, 0.6744], ["O", 0.9171, 0.0108, 0.811], ["O", 0.8388, 0.1605, 0.6494], ["O", 0.8788, 0.3914, 0.7494], ["O", 0.1888, 0.5769, 0.9103], ["O", 0.9503, 0.3222, 0.9138], ["Al", 0.3333, 0.2104, 0.8423], ["O", 0.3331, 0.1789, 0.6503], ["O", 0.228, 0.0509, 0.8624], ["Al", 0.2414, 0.9079, 0.882], ["O", 0.8039, 0.9827, 0.704], ["Mg", 0.4473, 0.9485, 0.7312], ["Al", 0.911, 0.4638, 0.8156], ["Al", 0.7433, 0.7183, 0.8415], ["O", 0.1587, 0.3541, 0.9611], ["Al", 0.3946, 0.0897, 0.7814], ["O", 0.5168, 0.3392, 0.6947], ["O", 0.7391, 0.8754, 0.8577], ["O", 0.0525, 0.8366, 0.8982], ["O", 0.6991, 0.244, 0.889], ["O", 0.6566, 0.3215, 0.962], ["O", 0.7441, 0.0222, 0.9138], ["O", 0.1704, 0.8287, 0.6502], ["Al", 0.6685, 0.8539, 0.8959], ["Mg", 0.8275, 0.8398, 0.6756], ["O", 0.4084, 0.487, 0.8029], ["O", 0.4401, 0.0012, 0.8635], ["Mg", 0.1783, 0.004, 0.6751], ["Al", 0.6372, 0.8371, 0.7176], ["O", 0.1822, 0.2314, 0.8302], ["Mg", 0.4949, 0.6596, 0.6733], ["Al", 0.3418, 0.3401, 0.6718], ["O", 0.4854, 0.7495, 0.9014], ["O", 0.3113, 0.4817, 0.697], ["Al", 0.9326, 0.75, 0.7976], ["O", 0.0075, 0.5211, 0.6493], ["O", 0.5029, 0.4917, 0.6508], ["O", 0.9973, 0.31, 0.7014], ["Al", 0.6679, 0.034, 0.7749], ["Mg", 0.7352, 0.2003, 0.9338], ["O", 0.5181, 0.4937, 0.9648], ["O", 0.7423, 0.6714, 0.8032], ["O", 0.5913, 0.8815, 0.7524], ["O", 0.176, 0.8805, 0.9631], ["Mg", 0.2838, 0.3028, 0.7856], ["Al", 0.5193, 0.1707, 0.8823], ["Al", 0.352, 0.0162, 0.9449], ["Al", 0.4551, 0.9215, 0.8301], ["Al", 0.8723, 0.2941, 0.8795], ["O", 0.9147, 0.1923, 0.8533], ["Al", 0.6009, 0.4891, 0.8777], ["O", 0.3354, 0.6807, 0.9616], ["O", 0.8182, 0.1349, 0.9654], ["O", 0.6637, 0.3422, 0.649], ["Al", 0.3994, 0.2422, 0.7258], ["O", 0.1622, 0.4697, 0.7471], ["O", 0.9562, 0.8119, 0.837], ["Al", 0.0824, 0.3203, 0.8342], ["O", 0.3418, 0.9394, 0.8042], ["O", 0.3383, 0.6767, 0.6487], ["O", 0.1937, 0.3419, 0.6492], ["Al", 0.3499, 0.737, 0.9245], ["O", 0.9675, 0.9843, 0.9616], ["O", 0.4844, 0.9833, 0.6492], ["O", 0.6659, 0.8141, 0.965], ["O", 0.3536, 0.1781, 0.9643], ["Al", 0.1421, 0.8803, 0.7382], ["Al", 0.1719, 0.3398, 0.7213], ["Al", 0.9965, 0.3278, 0.7645], ["O", 0.2436, 0.2233, 0.7049], ["O", 0.9995, 0.4995, 0.9629], ["Al", 0.1468, 0.5717, 0.8722], ["O", 0.8487, 0.1402, 0.7667], ["Mg", 0.5829, 0.4682, 0.7955], ["O", 0.0158, 0.8707, 0.7674], ["O", 0.662, 0.8176, 0.6492], ["O", 0.9598, 0.4597, 0.8569], ["Al", 0.4003, 0.5826, 0.8332], ["O", 0.7842, 0.6013, 0.8666], ["O", 0.4933, 0.3089, 0.8637], ["O", 0.4615, 0.805, 0.7016], ["O", 0.3184, 0.8843, 0.9156], ["O", 0.3909, 0.2136, 0.806], ["O", 0.7655, 0.7883, 0.917], ["Mg", 0.2717, 0.6472, 0.7257], ["Mg", 0.1601, 0.4937, 0.6694], ["Mg", 0.0516, 0.0192, 0.8418], ["O", 0.5518, 0.5943, 0.854], ["Al", 0.7956, 0.0266, 0.8334], ["O", 0.5568, 0.109, 0.7644], ["Al", 0.6646, 0.645, 0.9432], ["O", 0.1737, 0.6693, 0.6919], ["O", 0.2482, 0.7974, 0.7494], ["Al", 0.0159, 0.6712, 0.6772], ["Mg", 0.9883, 0.8281, 0.9393], ["O", 0.0473, 0.8337, 0.7029], ["O", 0.1535, 0.7341, 0.862], ["Mg", 0.6853, 0.3227, 0.7637], ["O", 0.6404, 0.0113, 0.8155], ["Al", 0.3392, 0.8342, 0.6729], ["Al", 0.8348, 0.1423, 0.6872], ["Mg", 0.9619, 0.0344, 0.7683], ["Al", 0.5093, 0.3296, 0.9435], ["O", 0.5922, 0.4813, 0.9163], ["Al", 0.8652, 0.3746, 0.7108], ["O", 0.0041, 0.9849, 0.6514], ["O", 0.36, 0.995, 0.6963], ["Mg", 0.5358, 0.1628, 0.6742], ["O", 0.6544, 0.6951, 0.7022], ["O", 0.7326, 0.3963, 0.8045], ["O", 0.3858, 0.7353, 0.8243], ["O", 0.2217, 0.4819, 0.8518], ["O", 0.7146, 0.2033, 0.7005], ["O", 0.0136, 0.3766, 0.804], ["Al", 0.8064, 0.9773, 0.9465], ["O", 0.8293, 0.6567, 0.6522], ["Al", 0.9746, 0.7181, 0.8684], ["Al", 0.0853, 0.4382, 0.9386], ["Mg", 0.2268, 0.7354, 0.7924], ["O", 0.1196, 0.2307, 0.7573], ["O", 0.8232, 0.6677, 0.963], ["O", 0.4944, 0.0089, 0.9636]]}, "definitions": "The barrier for holes is the channel's valence edge less the insulator's, and that for electrons is the insulator's conduction edge less the channel's. By our own rule, the glass's valence edge passes over one filled level for every 20 anions, which in oxides usually puts it 0.2 to 0.7 eV under the highest, and with nitrogen can put it further. Its conduction edge passes over up to as many empty levels that are spread over fewer than ten atoms.", "notes_on_the_results": {"known_limit": "Against 12 measured cases on GaN and SiC, ten of this method's conduction edges were within about 0.8 eV, as often high as low. MgO's was about 3 eV too low, and that of an oxide of Al and Ti 1.5 eV too high. So a change in the barrier for electrons between insulators was no better than predicting none. "}, "run_times": ["r²SCAN and HSE06 on the channel's crystal (8 atoms): 8 s on 16 vCPUs (Intel Xeon).", "melt, quench and vibrations of the glass with PET-MAD, 6 runs (127 atoms): 1,155 to 2,069 s each on 4 vCPUs (AMD EPYC, Intel Xeon).", "r²SCAN relaxation of the glass in the DFT code, 6 runs (127 atoms): 81 to 301 s each on 16 vCPUs (AMD EPYC, Intel Xeon).", "levels of the glass in the DFT code, once with HSE06 and twice with dielectric-dependent PBE0, 6 runs (127 atoms): 262 to 543 s each on 16 vCPUs (Intel Xeon).", "melt and quench of the insulator on the channel with PET-MAD, 10 runs (295 atoms): 669 to 1,123 s each on 16 vCPUs (AMD EPYC, Intel Xeon).", "r²SCAN relaxation of the stack in the DFT code, 10 runs (391 atoms): 143 to 225 s each on 16 vCPUs (AMD EPYC, Intel Xeon)."]}